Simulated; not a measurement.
{"formula": "Y4SbAs2", "space_group": "Cmcm", "property": "Mössbauer parameters", "of": {"nucleus": "121Sb"}, "method": {"name": "r²SCAN+rVV10", "program": "dft", "known_error": "These runs use the DFT code's usual PAW data, as the ground state did."}, "notes": ["The parameters are for atoms at rest. Velocities are for the γ ray of 37.13 keV. The coupling is eQVzz, for the ground level's tabulated quadrupole moment Q of −543 mb (Stone, IAEA, INDC(NDS)-0833, 2021).", "The hyperfine field rests on the calculated magnetic order, leaves out its orbital and dipolar parts, and isn't given as a value. At Sb in Pd₂MnSb it was 15% too large (Phys. Rev. C 13, OSTI 7362589).", "Spin–orbit coupling is left out, which can move the gradients at and beside Sb. In our tests it moved some heavy elements' by next to nothing, and Bi's in Bi₂Se₃ by over half.", "The gradients are those of the magnetic state, whose order, uneven filling of the orbitals or slight distortion can give a site a gradient or an asymmetry that the structure's symmetry forbids.", "Where the asymmetry is near 1, the signs and Vzz's axis say little."], "caution": "The crystal's structure or ground state is in some doubt; see the notes after the results.", "structure": {"cell": {"a": 4.142, "b": 13.432, "c": 13.597}, "sites": [["Y", "4a", 0, 0, 0], ["Y", "4c", 0, 0.4429, 0.25], ["Y", "8f", 0, 0.2669, 0.6194], ["Sb", "4c", 0, 0.1083, 0.25], ["As", "8f", 0, 0.3656, 0.0606]], "relaxed_in": "r²SCAN+rVV10", "starting_structure": "a calculated one from the Alexandria database"}, "values": {"sites": {"Sb": {"isomer_shift_mm_per_s": 1.59, "quadrupole_coupling_mm_per_s": -5.14, "Vzz_1e21_V_per_m2": 11.7, "asymmetry": 0.89, "Vzz_axis": "along c", "contact_hyperfine_field_T": null}}}, "ground_state": {"method": "r²SCAN+rVV10", "program": "dft", "energy_above_hull_meV_per_atom": 41, "magnetic_order": "antiferromagnetic"}, "notes_on_the_results": {"notes": ["At Sb the calculation gives a contact hyperfine field of size 0.7 T.", "By Löwdin's projections in the DFT code, Sb's valence shell holds 1.53 s and 4.00 p electrons, of which the p orbital along the axis of Vzz holds 1.32 electrons, and the two across it 1.34 each on average. These counts move charge from anions to cations, so they compare only between sites with like neighbours, and to about 0.03 electron. In our tests an imbalance of under 0.2 electron followed the gradient poorly. In a few test crystals an s electron was worth about −19 mm/s of shift, and a p electron +1.", "The isomer shift is against InSb, from the density at the nucleus by a straight line that is fitted to the measured shifts of 16 sites. How well it ranks similar crystals hasn't been tested.", "The remaining notes are on the crystal's structure and ground state.", "Only some starts reach its moments, and DFT often gives such a metal moments that the real one lacks, so this one's may not be real."]}, "run_times": {"this_property": ["r²SCAN+rVV10 single point with electric field gradients (28 atoms, 144 k-points, spin-polarised): 2.3 min on 16 vCPUs (Intel Xeon).", "r²SCAN+rVV10 single point with electric field gradients on a coarser k-mesh as a check (28 atoms, 90 k-points, spin-polarised): 1.8 min on 16 vCPUs (Intel Xeon).", "r²SCAN+rVV10 single point, 2 runs (28 atoms, 120 k-points, spin-polarised): 2.6 to 5.0 min each on 16 vCPUs (Intel Xeon).", "Together these used 3.1 vCPU-hours."]}}